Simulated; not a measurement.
{"formula": "SrCaAg2", "space_group": "Pmma", "property": "Bader charges", "method": {"name": "r²SCAN, with Bader's analysis of the density", "program": "our DFT code", "known_error": "In our tests on over 100 crystals, our DFT code's and VASP's mean charges of an element differed by 0.01 e in the median, and by about 0.3 e at most, in perchlorates, where our DFT code's match a calculation with all the electrons."}, "notes": ["Sites are numbered by element in the order of the structure's list, and are given only where an element's atoms differ by 0.05 e or more.", "A Bader charge is not an oxidation state: in a salt it's usually smaller, and in an alloy it also counts how the atoms share the space.", "Our own script averages the atoms' charges, and gives any maximum of the density on a bond between two like atoms of a non-metal or metalloid to those atoms.", "Electrons between the atoms, as in an electride, count as an atom's unless the density has a maximum there."], "values": {"mean_charges_e": {"Sr": 1.3, "Ca": 1.34, "Ag": -1.32}, "charges_of_unlike_sites_e": {"Ag1": -1.38, "Ag2": -1.26}, "mean_basin_volumes_Å3": {"Sr": 22.4, "Ca": 17.3, "Ag": 38.7}}, "structure": {"cell": {"a": 4.698, "b": 4.27, "c": 11.67}, "sites": [["Sr", "2e", 0.25, 0, 0.1491], ["Ca", "2f", 0.25, 0.5, 0.6316], ["Ag", "2e", 0.25, 0, 0.4319], ["Ag", "2f", 0.25, 0.5, 0.9274]], "relaxed_in": "r²SCAN", "starting_structure": "a calculated one, made by putting other elements into a structure from the Materials Project or the Crystallography Open Database and relaxing it with the learned potential PET-OMat"}, "ground_state": {"method": "r²SCAN", "program": "our DFT code", "energy_above_hull_meV_per_atom": 9, "magnetic_order": "none"}, "run_times": {"this_property": ["Our DFT code, r²SCAN single point with Bader charges (8 atoms, 378 k-points): 31 s on 4 vCPUs (AMD EPYC)."]}}